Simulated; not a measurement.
{"formula": "BiAlTeCl4", "space_group": "I-4", "property": "large polarons", "method": {"name": "r²SCAN+rVV10, by Fröhlich's model and Feynman's solution of it, from the band masses, the Born charges and the vibrations at Γ, with the response to a field in r²SCAN", "program": "dft", "known_error": "In our tests on six simple semiconductors and halides, the electrons' coupling lay within 20% of the value that follows from measurements in five (listed by Devreese, arXiv:cond-mat/0004497) and was half of it in CuCl (whose measured phonon we took from memory), and holes, edges of d or f bands and compounds of Pb, Bi or Po weren't tested."}, "notes": ["Spin–orbit coupling is left out. Where an edge is made of the levels of Bi or Te, other than s levels, it can change that carrier's mass severalfold, and the other values change with the mass.", "Masses are in electron masses, at the polar phonons' energy from each band edge, and α is the Fröhlich coupling. The model leaves out short-range forces, which can trap a carrier whatever its α.", "Here k is in the reciprocal vectors of the cell that is given.", "The remaining notes are on the crystal's structure and ground state.", "Without spin–orbit coupling, the gap in r²SCAN+rVV10 of a compound of Pb, Bi or Po can be far wider than the real one, as it is in PbTe and Bi₂Te₃.", "With spin–orbit coupling a gap in r²SCAN+rVV10 is usually too narrow, so it needn't be nearer the real one than the gap without."], "caution": "Some of these results are doubtful; see the notes after them.", "values": {"electron_frohlich_coupling": null, "electron_polaron_binding_meV": null, "electron_polaron_mass_m_e": null, "hole_frohlich_coupling": null, "hole_polaron_binding_meV": null, "hole_polaron_mass_m_e": null, "mean_longitudinal_polar_phonon_meV": null}, "structure": {"cell": {"a": 12.208, "c": 11.465}, "sites": [["Bi", "8g", 0.0581, 0.1652, 0.1242], ["Al", "8g", 0.0728, 0.2997, 0.4576], ["Te", "8g", 0.0556, 0.1585, 0.8612], ["Cl", "8g", 0.0487, 0.1366, 0.3877], ["Cl", "8g", 0.0781, 0.6326, 0.5142], ["Cl", "8g", 0.112, 0.6477, 0.1848], ["Cl", "8g", 0.1845, 0.2947, 0.6028]], "relaxed_in": "r²SCAN+rVV10", "starting_structure": "a measured one from the Crystallography Open Database"}, "ground_state": {"method": "r²SCAN+rVV10", "program": "dft", "energy_above_hull_meV_per_atom": 10, "magnetic_order": "none"}, "notes_on_the_results": {"notes": ["A polar vibration is so soft that the coupling depends on small errors in the forces. The lowest polar one lies at 28 cm⁻¹, and its kinetic energy is 46% Bi, 26% Te and 26% Cl. Adding (2.5 meV)² to the square of each vibration's energy changes the coupling by more than our limit of 8%.", "ε∞ is 3.95 and ε₀ is 9.10, and 1/ε∞ − 1/ε₀, as a mean over directions, is 0.143. The longitudinal polar modes that screen most lie between 7 and 65 meV. One mean stands for them only roughly. Of all this, only ε∞ counts as a value.", "Electrons, at the zone-boundary point k = (0.5, 0, 0.5): the conductivity mass is 1.1, and α uses ⟨√m⟩² = 1.1. Summed over the polar modes, α is 4.63, and with a mean phonon of 17 meV the length √(ħ/2mω) is 14.1 Å. The polaron is bound by 84.7 meV, and its mass is 4.1. None of these numbers for the electrons counts as a value, since they rest on that soft vibration, and since in r²SCAN+rVV10 another valley at the zone-boundary point k = (0.5, 0.5, 0), or a flat stretch of the band, lies within 0.05 eV of their edge, and the model leaves that out.", "Holes, at Γ: the conductivity mass is 4.3, and α uses ⟨√m⟩² = 5.3, over 2 bands. Summed over the polar modes, α is 10.06, and with a mean phonon of 17 meV the length √(ħ/2mω) is 6.5 Å. The polaron is bound by 233 meV, and its mass is 1600. With the band's anisotropy, the coupling is taken to add to the polaron's mass as α = 12.77 would in a round band. The bands' mixing, which is left out, would make the polaron heavier. By direction and band, the masses run from about 1.5 to 37 or more, so one mass stands for them only roughly. The polaron's binding and mass are unsure, since so strongly coupled a carrier may well trap itself and hop, which a large polaron's model doesn't describe. None of these numbers for the holes counts as a value, since they rest on that soft vibration."]}, "run_times": {"this_property": ["r²SCAN+rVV10 finite-difference Γ-point phonons with their ground state (28 atoms, 3×3×3 k-mesh): 7.5 min on 16 vCPUs (AMD EPYC).", "r²SCAN DFPT permittivity and Born charges with their ground state (28 atoms, 3×3×3 k-mesh, further k-points of its own for the field's response): 4 s on one H100 GPU.", "r²SCAN+rVV10 single point with band energies, 4 runs (28 atoms, 16 k-points): from 16 s (bands at 6 k-points) to 4.8 min (bands at 189 k-points) on 16 vCPUs (Intel Xeon), summing to 6.1 min.", "Together these used 3.6 vCPU-hours and 4 s of an H100."]}}